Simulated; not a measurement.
{"material": "amorphous Si₀.₉Sc₀.₁O₁.₉₅ on GaN", "family": "amorphous insulators on GaN and silicon carbide", "design": {"channel": "GaN", "host": "Si", "guest": "Sc", "share": 0.1, "nitrogen": 0}, "what": "one cell of amorphous Si₀.₉Sc₀.₁O₁.₉₅", "formula": "Sc4O76Si35", "method": "Quenched from the melt with the learned potential PET-MAD, which also gave the vibrations, and relaxed with its cell in r²SCAN (our DFT code). The gap with vibrations is from one snapshot, so its difference from the gap at rest is noisy. A gap is at Γ. It passes over one filled level for every 20 anions, and up to as many empty ones that are spread over fewer than ten atoms. The optical permittivity is from r²SCAN in VASP.", "check_against_measurements": {"summary": "Barriers for holes were compared with 18 photoemission values from three groups, mostly of simple oxides on GaN. A change of insulator within one group's values was 0.63 eV off, against 1.03 eV for predicting no change, but among the metal oxides alone it was hardly better than predicting no change. Barriers for electrons failed the same check (1.6 eV off, no better than no change), and oxynitrides, the interface's own dipole and the other properties are unchecked.", "properties": {"barrier for holes": {"bar": "missed, with an error in a change of 0.63 eV, where 0.5 was allowed and predicting no change gives 1.03", "least_change_taken_as_resolved": "0.65 eV"}}, "failed": {"barrier for electrons": "an error in a change of 1.63 eV, against a bar of 0.50 and 1.60 for predicting no change"}}, "known_limit": "Against 12 measured cases on GaN and SiC, ten of this method's conduction edges were within about 0.8 eV, as often high as low. MgO's was about 3 eV too low, and that of an oxide of Al and Ti 1.5 eV too high. So a change in the barrier for electrons between insulators was no better than predicting none.", "caveats": ["By our own rule, a cell is partly crystallised if its cations' strongest Bragg peak is over half a perfect crystal's. Glassy ones have 0.15 to 0.4 of it, and some lie between.", "The hybrid's gaps of these glasses can miss those of real films by about 2 eV either way. Silica's is 9.9 eV against a measured 8.9 (Afanas'ev and Stesmans, 2000), and MgO's barriers on GaN are 2.3 eV for holes and 0.1 for electrons, against a measured 1.2 and 2.8 (Supardan and colleagues, 2019)."], "quench_ps": 13.8, "partly_crystallised": false, "density_g_cm3": 2.353, "optical_permittivity_zz": 2.275, "gap_ev": {"r2scan": 5.732, "hse06": 7.128, "dielectric_dependent_pbe0": 10.103, "dielectric_dependent_pbe0_with_vibrations": 8.914}, "cations": {"Sc": {"anions_around": 5.25, "median_bond_angstrom": 2.051}, "Si": {"anions_around": 4.0, "median_bond_angstrom": 1.621}}, "largest_force_left_ev_angstrom": 0.036, "structure_from_learned_potential": {"lattice_angstrom": [[11.896, 0.0, 0.0], [0.0, 11.896, 0.0], [0.0, 0.0, 11.896]], "sites_fractional": [["Si", 0.5865, 0.371, 0.5721], ["Si", 0.4762, 0.8958, 0.3359], ["Si", 0.822, 0.2695, 0.2029], ["Sc", 0.0444, 0.5616, 0.5504], ["Si", 0.7976, 0.8278, 0.8708], ["O", 0.2078, 0.5707, 0.1326], ["O", 0.9542, 0.1453, 0.4532], ["O", 0.542, 0.8381, 0.0075], ["Si", 0.9441, 0.6282, 0.7854], ["O", 0.4712, 0.0466, 0.9373], ["O", 0.3954, 0.4488, 0.3362], ["O", 0.1825, 0.3679, 0.241], ["Si", 0.4712, 0.4576, 0.2229], ["O", 0.5946, 0.6571, 0.3979], ["O", 0.5048, 0.1249, 0.1364], ["O", 0.2389, 0.3946, 0.9542], ["O", 0.4121, 0.8551, 0.4478], ["O", 0.149, 0.0207, 0.9735], ["O", 0.2007, 0.5535, 0.3609], ["Sc", 0.1849, 0.7527, 0.7637], ["O", 0.0655, 0.85, 0.721], ["Si", 0.5238, 0.625, 0.5102], ["Sc", 0.1721, 0.6277, 0.9832], ["Si", 0.7324, 0.9409, 0.3432], ["O", 0.9363, 0.975, 0.0931], ["O", 0.2518, 0.3801, 0.7328], ["Si", 0.2203, 0.2507, 0.3012], ["O", 0.1272, 0.8825, 0.1482], ["O", 0.8481, 0.3934, 0.2523], ["Si", 0.3703, 0.3796, 0.9948], ["O", 0.9953, 0.9814, 0.3039], ["Si", 0.8202, 0.732, 0.274], ["Si", 0.7752, 0.2493, 0.7064], ["O", 0.8958, 0.3064, 0.6929], ["O", 0.6697, 0.8165, 0.8212], ["O", 0.6386, 0.33, 0.4516], ["O", 0.4623, 0.9586, 0.6428], ["Si", 0.5784, 0.6864, 0.2637], ["O", 0.1986, 0.6127, 0.6536], ["Si", 0.1918, 0.9035, 0.0294], ["O", 0.2839, 0.449, 0.5387], ["Si", 0.1859, 0.3292, 0.8455], ["O", 0.7821, 0.8548, 0.0038], ["Si", 0.4216, 0.5717, 0.8454], ["Si", 0.2773, 0.5028, 0.666], ["O", 0.7719, 0.2132, 0.8392], ["O", 0.6995, 0.7167, 0.2082], ["O", 0.7799, 0.029, 0.4325], ["O", 0.3051, 0.6323, 0.8828], ["Si", 0.9203, 0.4937, 0.3107], ["Si", 0.4312, 0.1253, 0.2502], ["O", 0.4034, 0.9968, 0.2833], ["O", 0.0537, 0.3515, 0.8482], ["O", 0.5723, 0.3712, 0.2407], ["O", 0.3926, 0.4207, 0.1202], ["O", 0.6746, 0.3347, 0.6711], ["Si", 0.8614, 0.0777, 0.5294], ["O", 0.2648, 0.9871, 0.7972], ["O", 0.3185, 0.1946, 0.2239], ["O", 0.0468, 0.0588, 0.7782], ["O", 0.0573, 0.4375, 0.6488], ["O", 0.3003, 0.8464, 0.638], ["O", 0.5207, 0.5811, 0.2003], ["O", 0.9695, 0.473, 0.4328], ["O", 0.3921, 0.6182, 0.4696], ["O", 0.0228, 0.5208, 0.2242], ["O", 0.5315, 0.649, 0.8638], ["O", 0.2915, 0.0979, 0.6137], ["Si", 0.8009, 0.9661, 0.0805], ["Si", 0.4945, 0.161, 0.0068], ["Si", 0.3286, 0.9857, 0.6752], ["O", 0.9281, 0.9844, 0.603], ["O", 0.8596, 0.709, 0.8544], ["O", 0.7152, 0.2187, 0.2711], ["O", 0.4901, 0.7898, 0.2521], ["O", 0.7492, 0.9637, 0.2079], ["O", 0.4361, 0.8485, 0.8426], ["Si", 0.5534, 0.7815, 0.8799], ["Si", 0.9742, 0.3999, 0.7471], ["Si", 0.4309, 0.8391, 0.5803], ["Si", 0.1561, 0.5018, 0.236], ["O", 0.4683, 0.3111, 0.5943], ["O", 0.8475, 0.6085, 0.3178], ["O", 0.1694, 0.7961, 0.9488], ["O", 0.8993, 0.4995, 0.8022], ["O", 0.9205, 0.1808, 0.2302], ["O", 0.9297, 0.7856, 0.2082], ["O", 0.5076, 0.185, 0.3464], ["O", 0.4454, 0.4558, 0.9118], ["O", 0.2081, 0.1961, 0.8437], ["O", 0.3936, 0.2476, 0.9821], ["O", 0.5739, 0.5101, 0.5626], ["Si", 0.7381, 0.1984, 0.9702], ["Si", 0.4366, 0.9181, 0.9644], ["Sc", 0.3161, 0.2592, 0.577], ["Si", 0.999, 0.9042, 0.1912], ["O", 0.0693, 0.634, 0.8454], ["O", 0.1198, 0.1613, 0.3028], ["O", 0.5997, 0.9393, 0.3686], ["O", 0.7919, 0.8215, 0.3729], ["O", 0.3281, 0.9125, 0.0449], ["O", 0.7813, 0.1465, 0.6164], ["O", 0.8015, 0.2738, 0.0662], ["Si", 0.9952, 0.1179, 0.3251], ["Si", 0.1636, 0.0677, 0.8468], ["O", 0.869, 0.9245, 0.8071], ["O", 0.5143, 0.7322, 0.599], ["Si", 0.6086, 0.2757, 0.3316], ["O", 0.7519, 0.069, 0.0084], ["Si", 0.9763, 0.9515, 0.7259], ["Si", 0.317, 0.5166, 0.4223], ["O", 0.6055, 0.2276, 0.971], ["O", 0.9532, 0.6516, 0.6523], ["O", 0.2652, 0.2657, 0.4259], ["O", 0.3992, 0.5416, 0.7135]]}, "structure_after_r2scan": {"lattice_angstrom": [[12.071, 0.023, 0.076], [0.023, 11.909, 0.02], [0.076, 0.02, 11.676]], "sites_fractional": [["Si", 0.586, 0.3736, 0.5739], ["Si", 0.48, 0.9003, 0.3352], ["Si", 0.821, 0.2713, 0.2014], ["Sc", 0.0488, 0.5623, 0.5483], ["Si", 0.7954, 0.8242, 0.8693], ["O", 0.2108, 0.5719, 0.1376], ["O", 0.9532, 0.1493, 0.4477], ["O", 0.5409, 0.8325, 0.0099], ["Si", 0.9477, 0.6278, 0.7886], ["O", 0.472, 0.0407, 0.9386], ["O", 0.3937, 0.4499, 0.3353], ["O", 0.1814, 0.3684, 0.2429], ["Si", 0.4708, 0.4601, 0.2205], ["O", 0.5906, 0.6589, 0.396], ["O", 0.5072, 0.1289, 0.1367], ["O", 0.2375, 0.387, 0.9605], ["O", 0.4155, 0.8555, 0.4474], ["O", 0.1527, 0.0211, 0.9818], ["O", 0.1982, 0.5521, 0.3675], ["Sc", 0.1831, 0.7543, 0.763], ["O", 0.0643, 0.8499, 0.7195], ["Si", 0.5202, 0.6259, 0.5108], ["Sc", 0.1734, 0.6294, 0.9869], ["Si", 0.7321, 0.9413, 0.3446], ["O", 0.9375, 0.9704, 0.0862], ["O", 0.2519, 0.3801, 0.7372], ["Si", 0.2184, 0.2496, 0.3009], ["O", 0.1246, 0.8755, 0.1502], ["O", 0.8504, 0.3933, 0.2522], ["Si", 0.3691, 0.3739, 0.9936], ["O", 0.9933, 0.9829, 0.3003], ["Si", 0.8156, 0.7305, 0.2715], ["Si", 0.7782, 0.2561, 0.7028], ["O", 0.897, 0.3134, 0.687], ["O", 0.6696, 0.8092, 0.8206], ["O", 0.6388, 0.3344, 0.4512], ["O", 0.4589, 0.9584, 0.6452], ["Si", 0.5766, 0.6886, 0.2595], ["O", 0.1994, 0.6127, 0.6539], ["Si", 0.1944, 0.9013, 0.0325], ["O", 0.2872, 0.4467, 0.5403], ["Si", 0.1842, 0.3259, 0.849], ["O", 0.7783, 0.8556, 0.0034], ["Si", 0.4199, 0.569, 0.8453], ["Si", 0.2758, 0.5022, 0.6685], ["O", 0.7771, 0.2186, 0.8368], ["O", 0.6981, 0.7143, 0.2034], ["O", 0.7834, 0.026, 0.4345], ["O", 0.305, 0.6283, 0.8863], ["Si", 0.9194, 0.4942, 0.3111], ["Si", 0.4323, 0.1306, 0.2516], ["O", 0.4065, 0.002, 0.286], ["O", 0.0536, 0.3465, 0.8495], ["O", 0.5737, 0.3771, 0.2387], ["O", 0.394, 0.4171, 0.1194], ["O", 0.6765, 0.3398, 0.6713], ["Si", 0.864, 0.0809, 0.5277], ["O", 0.2616, 0.9844, 0.7993], ["O", 0.3197, 0.197, 0.2245], ["O", 0.0452, 0.0549, 0.7867], ["O", 0.0636, 0.4383, 0.6499], ["O", 0.2994, 0.8461, 0.6375], ["O", 0.5152, 0.5853, 0.1965], ["O", 0.9657, 0.4751, 0.436], ["O", 0.3904, 0.62, 0.4697], ["O", 0.024, 0.5215, 0.2255], ["O", 0.5292, 0.6441, 0.8648], ["O", 0.2919, 0.0983, 0.6144], ["Si", 0.8033, 0.967, 0.0775], ["Si", 0.496, 0.1578, 0.0031], ["Si", 0.3265, 0.9851, 0.6756], ["O", 0.9334, 0.9913, 0.6029], ["O", 0.8604, 0.707, 0.8571], ["O", 0.7147, 0.2215, 0.2714], ["O", 0.4948, 0.7964, 0.2479], ["O", 0.7527, 0.9656, 0.2077], ["O", 0.4374, 0.8438, 0.8425], ["Si", 0.553, 0.7762, 0.8801], ["Si", 0.9778, 0.3997, 0.7471], ["Si", 0.43, 0.839, 0.5823], ["Si", 0.1551, 0.5016, 0.2399], ["O", 0.4705, 0.3116, 0.5975], ["O", 0.8447, 0.6073, 0.3148], ["O", 0.1739, 0.7973, 0.9468], ["O", 0.9058, 0.4989, 0.8071], ["O", 0.9185, 0.1811, 0.2231], ["O", 0.9256, 0.7855, 0.2078], ["O", 0.5065, 0.1923, 0.3478], ["O", 0.4419, 0.45, 0.9073], ["O", 0.2067, 0.1931, 0.8442], ["O", 0.3955, 0.2429, 0.9774], ["O", 0.5705, 0.5117, 0.5639], ["Si", 0.738, 0.2003, 0.9677], ["Si", 0.4371, 0.9126, 0.9668], ["Sc", 0.3198, 0.2594, 0.5785], ["Si", 0.9967, 0.9018, 0.1888], ["O", 0.0699, 0.6356, 0.8504], ["O", 0.1183, 0.1614, 0.2939], ["O", 0.6007, 0.945, 0.3692], ["O", 0.7847, 0.8185, 0.3729], ["O", 0.3286, 0.9076, 0.0489], ["O", 0.7841, 0.1524, 0.6133], ["O", 0.7961, 0.2786, 0.064], ["Si", 0.9948, 0.1197, 0.3181], ["Si", 0.1622, 0.0656, 0.8511], ["O", 0.866, 0.9206, 0.8032], ["O", 0.5113, 0.7319, 0.6022], ["Si", 0.6082, 0.2803, 0.3303], ["O", 0.7573, 0.0718, 0.0065], ["Si", 0.9764, 0.9513, 0.7272], ["Si", 0.317, 0.518, 0.4237], ["O", 0.606, 0.2218, 0.9633], ["O", 0.9586, 0.6514, 0.6531], ["O", 0.2582, 0.2616, 0.4291], ["O", 0.3967, 0.5422, 0.7114]]}, "run_times": ["r²SCAN and HSE06 on the channel's crystal in our DFT code (4 atoms): 11 s on 16 vCPUs (Intel Xeon).", "melt, quench and vibrations of the glass with PET-MAD, 6 runs (115 atoms): 929 to 3,135 s each on 4 vCPUs (AMD EPYC, Intel Xeon).", "r²SCAN relaxation of the glass in our DFT code, 6 runs (115 atoms): 183 to 496 s each on 16 vCPUs (AMD EPYC, Intel Xeon).", "levels of the glass in our DFT code, once with HSE06 and twice with dielectric-dependent PBE0, 6 runs (115 atoms): 244 to 432 s each on 16 vCPUs (AMD EPYC, Intel Xeon).", "melt and quench of the insulator on the channel with PET-MAD, 10 runs (298 atoms): 1,289 to 6,623 s each on 16 vCPUs (AMD EPYC).", "r²SCAN relaxation of the stack in our DFT code, 10 runs (388 atoms): 256 to 1,274 s each on 16 vCPUs (AMD EPYC, Intel Xeon)."]}